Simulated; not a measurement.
{"formula": "KHTeO3", "space_group": "P-1", "property": "effective masses", "method": {"name": "r²SCAN without spin–orbit coupling or phonons, as the bare bands' conductivity masses, averaged over each edge's carriers at 300 K", "program": "The DFT code and BoltzTraP2 26.3.1", "known_error": "In our tests against HSE06 with spin–orbit coupling, r²SCAN's mean masses were 8% off for the electrons of 12 semiconductors and 13% off for the holes of nine, which were mostly too light."}, "notes": ["A carrier's mass is the harmonic mean over directions.", "The distance to the next band is the least at one k-point, among the states within 0.1 eV of the edge.", "Coordinates of k are in the reciprocal axes of the conventional cell.", "The remaining notes are on the crystal's structure and ground state.", "The gap in r²SCAN is typically 20 to 30% too narrow, by our tests."], "caution": "The crystal's structure or ground state is in some doubt; see the notes after the results.", "values": {"electron_mass_mₑ": 1.2, "electron_masses_by_direction_mₑ": {"at 26° from [1−1−1]": 1.0, "at 21° from [111]": 1.1, "at 15° from [1−11]": 1.7}, "electron_density_of_states_mass_mₑ": 1.2, "effective_density_of_conduction_states_at_300_K_per_cm3": 3.3e+19, "conduction_bottom_at": "zone-boundary point k = (0.5, 0.5, −0.5)", "distance_to_the_next_conduction_band_eV": 0.74, "hole_mass_mₑ": 2.9, "hole_masses_by_direction_mₑ": {"at 16° from [011]": 1.5, "at 19° from b": 3.8, "at 12° from the normal to the bc plane": 9.8}, "hole_density_of_states_mass_mₑ": 4.0, "effective_density_of_valence_states_at_300_K_per_cm3": 2e+20, "valence_top_at": "Γ", "distance_to_the_next_valence_band_eV": 0.69}, "structure": {"cell": {"a": 5.624, "b": 6.772, "c": 6.655, "alpha": 118.25, "beta": 115.81, "gamma": 80.6}, "sites": [["K", "2i", 0.0673, 0.313, 0.2099], ["H", "2i", 0.4462, 0.597, 0.8504], ["Te", "2i", 0.3579, 0.0959, 0.6993], ["O", "2i", 0.2616, 0.3604, 0.6749], ["O", "2i", 0.2923, 0.9268, 0.2758], ["O", "2i", 0.4783, 0.247, 0.0711]], "relaxed_in": "r²SCAN", "starting_structure": "a calculated one from the Alexandria database"}, "ground_state": {"method": "r²SCAN", "program": "dft", "energy_above_hull_meV_per_atom": 9, "magnetic_order": "none"}, "notes_on_the_results": {"notes": ["The remaining notes are on the crystal's structure and ground state.", "The crystal's relaxation moved far from the starting structure."]}, "run_times": {"this_property": ["r²SCAN single point with band energies, 5 runs (12 atoms, 48 k-points): from 9 s (bands at 320 k-points) to 22 s (bands at 264 k-points) on 16 vCPUs (Intel Xeon), summing to 70 s.", "BoltzTraP2, band interpolation and Boltzmann transport (12 atoms, 2 bands, 682 irreducible k-points): 10 s on 4 vCPUs (Intel Xeon).", "Together these used 19 vCPU-minutes."]}}